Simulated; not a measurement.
{"series": "Ir adatoms at steps of Ag", "what_changes": "the step", "about": "These values are gathered from the members' own records, and the series may have further members that aren't given here. A pair of members is compared in the methods that have both. The methods disagree on it if two put it in opposite orders, each by more than any stated margin, and it's otherwise too close to tell if one is within that margin. Signs are counted likewise. A percentage is null where the mean size is within the margin. Agreement between methods doesn't show that they're right.", "quantities": [{"quantity": "barrier for hopping along the step's foot, in eV", "methods_and_checks": ["Plane-wave PAW in the DFT code. Sites and paths were searched on a learned potential that was corrected to each member's first method, and were converged in every semilocal one, while any hybrid's values are single points. The steps lie only four to six rows apart, and wider terraces weren't tried. That, the slab's thinness and its k-mesh can each move a small value by a large part of itself. A barrier for hopping is the highest saddle on the lowest route that was found from the adatom's lowest site to a copy of it, less that site's energy. Against 5 measured barriers along steps, r²SCAN+rVV10's median error is 35% (0.27 eV), and against 10 measured Ehrlich–Schwoebel barriers it is 0.15 eV (120% of their mean size), with 0.68 eV the worst. PBEsol's are 39% and 136%, and RPBE's 30% and 98%. Always guessing the median measured value would err by 18% and 0.05 eV (44%), so both miss our marks. It was noticed afterwards that one measured descent probably counts from a trap at the step's brink. Counted so, r²SCAN+rVV10's median error falls to 0.10 eV (85%), which still misses. Real steps have kinks, at which descent can be easier."], "members": [{"member": "a B step (with a triangular microfacet) of Ag(111)", "note": "Its own record lists a doubt, and the adatom is only metastable on the surface.", "r²SCAN+rVV10": 0.545, "PBEsol": 0.586, "RPBE": 0.473}, {"member": "a close-packed step of Ag(100)", "note": "Its own record lists a doubt, and the adatom is only metastable on the surface.", "r²SCAN+rVV10": 0.622, "PBEsol": 0.725, "RPBE": 0.615}, {"member": "an A step (with a square microfacet) of Ag(111)", "note": "Its own record lists a doubt, and the adatom is only metastable on the surface.", "r²SCAN+rVV10": 0.61, "PBEsol": 0.722, "RPBE": 0.617}], "agreement": {"margin": 0.02, "all methods": {"on_each_member's_sign": {"agree": 3, "disagree": 0}, "on_each_pair's_order": {"agree": 2, "disagree": 0, "too_close_to_tell": 1}}, "PBEsol against r²SCAN+rVV10": {"on_each_member's_sign": {"agree": 3, "disagree": 0}, "on_each_pair's_order": {"agree": 2, "disagree": 0, "too_close_to_tell": 1}, "mean_difference": 0.0853, "mean_absolute_difference_as_percent_of_the_mean_size": 14.4, "mean_absolute_difference_in_changes_between_members_as_percent_of_their_mean_size": 92.2}, "RPBE against r²SCAN+rVV10": {"on_each_member's_sign": {"agree": 3, "disagree": 0}, "on_each_pair's_order": {"agree": 2, "disagree": 0, "too_close_to_tell": 1}, "mean_difference": -0.024, "mean_absolute_difference_as_percent_of_the_mean_size": 4.8, "mean_absolute_difference_in_changes_between_members_as_percent_of_their_mean_size": 102.6}}}, {"quantity": "Ehrlich–Schwoebel barrier, by a hop, in eV", "methods_and_checks": ["Plane-wave PAW in the DFT code. Sites and paths were searched on a learned potential that was corrected to each member's first method, and were converged in every semilocal one, while any hybrid's values are single points. The steps lie only four to six rows apart, and wider terraces weren't tried. That, the slab's thinness and its k-mesh can each move a small value by a large part of itself. An Ehrlich–Schwoebel barrier is the descent's saddle less that of the terrace's hop. Against 5 measured barriers along steps, r²SCAN+rVV10's median error is 35% (0.27 eV), and against 10 measured Ehrlich–Schwoebel barriers it is 0.15 eV (120% of their mean size), with 0.68 eV the worst. PBEsol's are 39% and 136%, and RPBE's 30% and 98%. Always guessing the median measured value would err by 18% and 0.05 eV (44%), so both miss our marks. It was noticed afterwards that one measured descent probably counts from a trap at the step's brink. Counted so, r²SCAN+rVV10's median error falls to 0.10 eV (85%), which still misses. Real steps have kinks, at which descent can be easier."], "members": [{"member": "a B step (with a triangular microfacet) of Ag(111)", "note": "Its own record lists a doubt, and the adatom is only metastable on the surface.", "r²SCAN+rVV10": 0.605, "PBEsol": 0.85, "RPBE": 0.537}, {"member": "a close-packed step of Ag(100)", "note": "Its own record lists a doubt, and the adatom is only metastable on the surface.", "r²SCAN+rVV10": 0.365, "PBEsol": 0.487, "RPBE": 0.197}, {"member": "an A step (with a square microfacet) of Ag(111)", "note": "Its own record lists a doubt, and the adatom is only metastable on the surface.", "r²SCAN+rVV10": 0.623, "PBEsol": 0.883, "RPBE": 0.563}], "agreement": {"margin": 0.02, "all methods": {"on_each_member's_sign": {"agree": 3, "disagree": 0}, "on_each_pair's_order": {"agree": 2, "disagree": 0, "too_close_to_tell": 1}}, "PBEsol against r²SCAN+rVV10": {"on_each_member's_sign": {"agree": 3, "disagree": 0}, "on_each_pair's_order": {"agree": 2, "disagree": 0, "too_close_to_tell": 1}, "mean_difference": 0.209, "mean_absolute_difference_as_percent_of_the_mean_size": 39.4, "mean_absolute_difference_in_changes_between_members_as_percent_of_their_mean_size": 53.5}, "RPBE against r²SCAN+rVV10": {"on_each_member's_sign": {"agree": 3, "disagree": 0}, "on_each_pair's_order": {"agree": 2, "disagree": 0, "too_close_to_tell": 1}, "mean_difference": -0.0987, "mean_absolute_difference_as_percent_of_the_mean_size": 18.6, "mean_absolute_difference_in_changes_between_members_as_percent_of_their_mean_size": 41.9}}}, {"quantity": "Ehrlich–Schwoebel barrier, by exchange, in eV", "methods_and_checks": ["Plane-wave PAW in the DFT code. Sites and paths were searched on a learned potential that was corrected to each member's first method, and were converged in every semilocal one, while any hybrid's values are single points. The steps lie only four to six rows apart, and wider terraces weren't tried. That, the slab's thinness and its k-mesh can each move a small value by a large part of itself. An Ehrlich–Schwoebel barrier is the descent's saddle less that of the terrace's hop. Against 5 measured barriers along steps, r²SCAN+rVV10's median error is 35% (0.27 eV), and against 10 measured Ehrlich–Schwoebel barriers it is 0.15 eV (120% of their mean size), with 0.68 eV the worst. PBEsol's are 39% and 136%, and RPBE's 30% and 98%. Always guessing the median measured value would err by 18% and 0.05 eV (44%), so both miss our marks. It was noticed afterwards that one measured descent probably counts from a trap at the step's brink. Counted so, r²SCAN+rVV10's median error falls to 0.10 eV (85%), which still misses. Real steps have kinks, at which descent can be easier."], "members": [{"member": "a B step (with a triangular microfacet) of Ag(111)", "note": "Its own record lists a doubt, and the adatom is only metastable on the surface.", "r²SCAN+rVV10": -0.037, "RPBE": -0.035}, {"member": "a close-packed step of Ag(100)", "note": "Its own record lists a doubt, and the adatom is only metastable on the surface.", "r²SCAN+rVV10": -0.739, "PBEsol": -0.947, "RPBE": -0.822}, {"member": "an A step (with a square microfacet) of Ag(111)", "note": "Its own record lists a doubt, and the adatom is only metastable on the surface.", "r²SCAN+rVV10": -0.145, "PBEsol": -0.243, "RPBE": -0.216}], "agreement": {"margin": 0.02, "all methods": {"on_each_member's_sign": {"agree": 3, "disagree": 0}, "on_each_pair's_order": {"agree": 3, "disagree": 0}}, "RPBE against r²SCAN+rVV10": {"on_each_member's_sign": {"agree": 3, "disagree": 0}, "on_each_pair's_order": {"agree": 3, "disagree": 0}, "mean_difference": -0.0507, "mean_absolute_difference_as_percent_of_the_mean_size": 16.9, "mean_absolute_difference_in_changes_between_members_as_percent_of_their_mean_size": 12.1}, "PBEsol against r²SCAN+rVV10": {"on_each_member's_sign": {"agree": 2, "disagree": 0}, "on_each_pair's_order": {"agree": 1, "disagree": 0}, "mean_difference": -0.153, "mean_absolute_difference_as_percent_of_the_mean_size": 34.6, "mean_absolute_difference_in_changes_between_members_as_percent_of_their_mean_size": 18.5}}}, {"quantity": "energy at the step's foot, from the terrace, in eV", "methods_and_checks": ["Plane-wave PAW in the DFT code. Sites and paths were searched on a learned potential that was corrected to each member's first method, and were converged in every semilocal one, while any hybrid's values are single points. The steps lie only four to six rows apart, and wider terraces weren't tried. That, the slab's thinness and its k-mesh can each move a small value by a large part of itself. It is negative where the step's foot binds the adatom more strongly than the terrace does. It wasn't checked against measurements."], "members": [{"member": "a B step (with a triangular microfacet) of Ag(111)", "note": "Its own record lists a doubt, and the adatom is only metastable on the surface.", "r²SCAN+rVV10": -1.067}, {"member": "a close-packed step of Ag(100)", "note": "Its own record lists a doubt, and the adatom is only metastable on the surface.", "r²SCAN+rVV10": -0.503, "PBEsol": -0.513, "RPBE": -0.346}, {"member": "an A step (with a square microfacet) of Ag(111)", "note": "Its own record lists a doubt, and the adatom is only metastable on the surface.", "r²SCAN+rVV10": -1.151}]}, {"quantity": "adsorption energy at the step's foot, in eV", "methods_and_checks": ["Plane-wave PAW in the DFT code. Sites and paths were searched on a learned potential that was corrected to each member's first method, and were converged in every semilocal one, while any hybrid's values are single points. The steps lie only four to six rows apart, and wider terraces weren't tried. That, the slab's thinness and its k-mesh can each move a small value by a large part of itself. An adsorption energy is from the clean slab and the free atom, and is negative where the atom binds. Against 26 measured adsorption energies of metal atoms, nearly all on metals, r²SCAN+rVV10's median error is 26% (0.53 eV; always guessing the measured median gives 15%), and it binds too strongly in 21. That misses our mark of 10%."], "members": [{"member": "a B step (with a triangular microfacet) of Ag(111)", "note": "Its own record lists a doubt, and the adatom is only metastable on the surface.", "r²SCAN+rVV10": -4.444, "PBEsol": -5.193, "RPBE": -3.624}, {"member": "a close-packed step of Ag(100)", "note": "Its own record lists a doubt, and the adatom is only metastable on the surface.", "r²SCAN+rVV10": -4.437, "PBEsol": -5.222, "RPBE": -3.598}, {"member": "an A step (with a square microfacet) of Ag(111)", "note": "Its own record lists a doubt, and the adatom is only metastable on the surface.", "r²SCAN+rVV10": -4.513, "PBEsol": -5.285, "RPBE": -3.698}], "agreement": {"margin": 0.02, "all methods": {"on_each_member's_sign": {"agree": 3, "disagree": 0}, "on_each_pair's_order": {"agree": 2, "disagree": 1}}, "PBEsol against r²SCAN+rVV10": {"on_each_member's_sign": {"agree": 3, "disagree": 0}, "on_each_pair's_order": {"agree": 2, "disagree": 0, "too_close_to_tell": 1}, "mean_difference": -0.769, "mean_absolute_difference_as_percent_of_the_mean_size": 17.2, "mean_absolute_difference_in_changes_between_members_as_percent_of_their_mean_size": 47.4}, "RPBE against r²SCAN+rVV10": {"on_each_member's_sign": {"agree": 3, "disagree": 0}, "on_each_pair's_order": {"agree": 2, "disagree": 0, "too_close_to_tell": 1}, "mean_difference": 0.825, "mean_absolute_difference_as_percent_of_the_mean_size": 18.5, "mean_absolute_difference_in_changes_between_members_as_percent_of_their_mean_size": 31.6}}}]}